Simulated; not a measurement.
{"material": "PbTiO₃/Ca₀.₅Pb₀.₅Sn₀.₂₅Ti₀.₇₅O₃ on LSAT(001)", "family": "junctions of perovskite oxides", "design": {"substrate": "LSAT", "face": "001", "first": "PbTiO3", "second": "Ca0.5Pb0.5Sn0.25Ti0.75O3"}, "junction": "PbTiO₃/Ca₀.₅Pb₀.₅Sn₀.₂₅Ti₀.₇₅O₃ on LSAT(001)", "structure": "perovskite", "substrate": "LSAT", "face": "(001)", "method": {"program": "dft", "version": "0.2.0 for most permittivities and relaxations of superlattices", "settings": "PAW at 520 eV. Each layer is relaxed in r²SCAN as a strained bulk crystal. Its band edges are those of a dielectric-dependent hybrid, which is PBE0 with its share of exact exchange set once to the inverse of the layer's electronic permittivity in r²SCAN. r²SCAN adds the shifts from a finer k-mesh and from spin–orbit coupling. The potentials at the atoms of an r²SCAN superlattice line up the two layers, whose middles are held while the interfaces relax, and the barriers are the mean of its two interfaces'."}, "check_against_measurements": {"summary": "The barrier for holes was compared with five measured junctions (Schafranek et al., 2011; Treske et al., 2015; Baniecki et al., 2017; Kim et al., 2019; Hoffmann et al., 2026), which are too few for a verdict. Two of the five are photoemission values that their authors think 0.3 and 0.4 eV too small, and two more junctions were left out since laboratories disagree. Its mean error was 0.58 eV in a value, more than the measured values' mean size of 0.34 eV, and 0.43 eV in a change between two junctions, which beats predicting no change (0.73 eV) only through one of the five. Two barriers calculated as 1.1 eV were measured as 0.16 and 0.30 eV, and one calculated as −0.54 eV as 0.15 eV. HSE06, which hadn't been chosen beforehand, did better on the same five, with 0.37 eV in a value and 0.16 eV in a change. The barrier for electrons did worse than predicting no change, with a mean error of 1.2 eV on six junctions, whose values were derived from valence offsets and gaps, or from tunnelling fits that their authors call underestimates (Kim et al., 2017 and 2019; Cho et al., 2021). Alloys and the gaps are unchecked.", "properties": {"barrier for holes": {"bar": "missed, with too few cases, an error in a change of 0.43 eV, against a bar of 0.35 and 0.73 for predicting no change, and an error in a value of 0.58 eV, against a bar of 0.17", "least_change_taken_as_resolved": "0.75 eV"}}, "failed": {"barrier for electrons": "an error in a change of 0.83 eV, against a bar of 0.13 and 0.27 for predicting no change"}}, "warnings": "An alloy is one small ordered cell, the interfaces are undoped, and the atoms don't vibrate. Whether a layer could be grown, or would relax its strain, separate or take another structure, is untested. Each bulk layer keeps a centre of inversion, so a ferroelectric is calculated unpolarised. The superlattice's free planes can polarise. In five junctions with a titanate, barring their moves in the plane changed the r²SCAN line-up by up to 0.05 eV. Relaxed in the DFT code's r²SCAN, eleven alloys' lattice constants lay from 0.1% below to 0.8% above the interpolated ones, so an alloy's strains can be out by that much. Two B cations in equal amounts are in rock-salt order, whose gap may be far from a random alloy's. The layers share an AO plane at one interface and a BO₂ plane at the other, and the barriers are the mean of the two. Those planes leave no charge even where the cations' valences differ, so any electron gas is left out.", "definitions": "The barrier for electrons is the second layer's conduction edge less the first's, and that for holes is the first's valence edge less the second's. Of the four methods, the last is the result, and the only one that the check against measurements speaks of. The substrate only sets the lattice in the plane. Strain is positive under tension, against a lattice that in an alloy is interpolated linearly between calculated ones.", "barriers_from_the_first_layer_into_the_second_eV": {"r²SCAN": {"electrons": 0.031, "holes": -0.182}, "HSE06": {"electrons": 0.011, "holes": -0.165}, "dielectric-dependent hybrid": {"electrons": 0.137, "holes": -0.024}, "that hybrid with spin–orbit coupling": {"electrons": 0.155, "holes": -0.039}}, "calculated_alignment": "between straddling and staggered, as one barrier is under 0.1 eV", "layers": [{"material": "PbTiO₃", "is_an_ordered_model_of_an_alloy": false, "strains_along_the_cell_vectors_in_the_plane_percent": [-1.82, -1.82], "principal_strains_in_the_plane_percent": [-1.82, -1.82], "strain_along_the_growth_percent": 1.82, "mean_bonds_A": {"Ti–O": 1.962}, "mean_B_O_B_angles_degrees": {"in the plane": 168.4, "across the plane": 179.8}, "electronic_permittivity_r2scan": 7.6, "share_of_exact_exchange": 0.132, "orbitals_of_the_edges_r2scan": {"valence": {"O 2p": 0.718, "Pb 6s": 0.278}, "conduction": {"Ti 3d": 0.998}}, "gap_eV": {"r²SCAN": 1.691, "HSE06": 2.498, "dielectric-dependent hybrid": 2.326, "that hybrid with spin–orbit coupling": 2.3}, "structure_before_relaxing_A": {"symbols": ["O", "O", "O", "O", "O", "O", "O", "O", "O", "O", "O", "O", "Ti", "Ti", "Ti", "Ti", "Pb", "Pb", "Pb", "Pb"], "cell": [[5.463, 0.0, 0.0], [0.0, 5.463, 0.0], [0.0, 0.0, 7.955969]], "positions": [[1.229175, 1.502325, -0.198891], [3.960675, 1.229175, 0.198891], [1.502325, 4.233825, -0.198891], [4.233825, 3.960675, 0.198891], [0.273161, 0.0, 1.988992], [2.458339, 2.7315, 1.988992], [1.502325, 1.229175, 4.176876], [4.233825, 1.502325, 3.779093], [1.229175, 3.960675, 4.176876], [3.960675, 4.233825, 3.779093], [-0.273161, 0.0, 5.966977], [3.004661, 2.7315, 5.966977], [0.0, 0.0, 0.0], [2.7315, 2.7315, 0.0], [0.0, 0.0, 3.977985], [2.7315, 2.7315, 3.977985], [2.7315, 0.0, 1.988992], [0.0, 2.7315, 1.988992], [2.7315, 0.0, 5.966977], [0.0, 2.7315, 5.966977]]}, "structure_after_relaxing_A": {"symbols": ["O", "O", "O", "O", "O", "O", "O", "O", "O", "O", "O", "O", "Ti", "Ti", "Ti", "Ti", "Pb", "Pb", "Pb", "Pb"], "cell": [[5.463, 0.0, 0.0], [0.0, 5.463, 0.0], [0.0, -0.000982, 8.012467]], "positions": [[1.226615, 1.503915, 8.010553], [3.958115, 1.226603, 0.001914], [1.504885, 4.235415, 8.010553], [4.236385, 3.958103, 0.001914], [0.003076, -0.000246, 2.003117], [2.728424, 2.731254, 2.003117], [1.504885, 1.226112, 4.008147], [4.236385, 1.504406, 4.00432], [1.226615, 3.957612, 4.008147], [3.958115, 4.235906, 4.00432], [5.459924, -0.000737, 6.00935], [2.734576, 2.730763, 6.00935], [0.0, -0.0, -0.0], [2.7315, 2.7315, -0.0], [0.0, -0.000491, 4.006233], [2.7315, 2.731009, 4.006233], [2.731056, -0.000246, 2.003117], [0.000444, 2.731254, 2.003117], [2.731944, -0.000737, 6.00935], [-0.000444, 2.730763, 6.00935]]}}, {"material": "Ca₀.₅Pb₀.₅Sn₀.₂₅Ti₀.₇₅O₃", "is_an_ordered_model_of_an_alloy": true, "strains_along_the_cell_vectors_in_the_plane_percent": [-1.23, -1.23], "principal_strains_in_the_plane_percent": [-1.23, -1.23], "strain_along_the_growth_percent": 1.39, "mean_bonds_A": {"Sn–O": 2.042, "Ti–O": 1.961}, "mean_B_O_B_angles_degrees": {"in the plane": 159.0, "across the plane": 161.2}, "electronic_permittivity_r2scan": 5.97, "share_of_exact_exchange": 0.168, "orbitals_of_the_edges_r2scan": {"valence": {"O 2p": 0.701, "Pb 6s": 0.294}, "conduction": {"O 2p": 0.006, "Ti 3d": 0.99}}, "gap_eV": {"r²SCAN": 1.54, "HSE06": 2.344, "dielectric-dependent hybrid": 2.439, "that hybrid with spin–orbit coupling": 2.416}, "structure_before_relaxing_A": {"symbols": ["O", "O", "O", "O", "O", "O", "O", "O", "O", "O", "O", "O", "Sn", "Ti", "Ti", "Ti", "Ca", "Pb", "Ca", "Pb"], "cell": [[5.463, 0.0, 0.0], [0.0, 5.463, 0.0], [0.0, 0.0, 7.880273]], "positions": [[1.229175, 1.502325, -0.197007], [3.960675, 1.229175, 0.197007], [1.502325, 4.233825, -0.197007], [4.233825, 3.960675, 0.197007], [0.273149, 0.0, 1.970068], [2.458351, 2.7315, 1.970068], [1.229175, 1.502325, 4.137144], [3.960675, 1.229175, 3.743129], [1.502325, 4.233825, 4.137144], [4.233825, 3.960675, 3.743129], [-0.273149, 0.0, 5.910205], [3.004649, 2.7315, 5.910205], [0.0, 0.0, 0.0], [2.7315, 2.7315, 0.0], [0.0, 0.0, 3.940137], [2.7315, 2.7315, 3.940137], [2.7315, 0.0, 1.970068], [0.0, 2.7315, 1.970068], [2.7315, 0.0, 5.910205], [0.0, 2.7315, 5.910205]]}, "structure_after_relaxing_A": {"symbols": ["O", "O", "O", "O", "O", "O", "O", "O", "O", "O", "O", "O", "Sn", "Ti", "Ti", "Ti", "Ca", "Pb", "Ca", "Pb"], "cell": [[5.463, 0.0, 0.0], [0.0, 5.463, 0.0], [0.010761, -0.01254, 7.930379]], "positions": [[1.168628, 1.633798, 7.79529], [3.778129, 1.112614, 0.30902], [1.695632, 4.337846, 7.62136], [4.305133, 3.816662, 0.13509], [0.349322, -0.099042, 2.033965], [2.494547, 2.905643, 1.995264], [1.273366, 1.458092, 4.101887], [3.937052, 1.195679, 3.693716], [1.536708, 4.254781, 4.236663], [4.200395, 3.992369, 3.828493], [5.124438, 0.086502, 5.896414], [2.979214, 2.544818, 5.935116], [0.0, -0.0, 0.0], [2.7315, 2.7315, 0.0], [0.00538, -0.00627, 3.96519], [2.73688, 2.72523, 3.96519], [2.728548, -0.135617, 2.063303], [-0.015355, 2.667915, 2.019944], [2.745212, 0.123077, 5.867076], [0.026115, 2.782546, 5.910435]]}}], "superlattice": {"thicknesses_A": {"Ca₀.₅Pb₀.₅Sn₀.₂₅Ti₀.₇₅O₃": 21.8, "PbTiO₃": 26.0}, "atoms_held": [1, 3, 6, 8, 11, 14, 17, 20, 23, 26, 29, 31, 34, 36, 39, 42, 45, 48, 51, 53, 56, 59, 63, 66, 70, 73, 76, 79, 82, 85, 89, 92, 95, 98, 102, 105, 108, 111, 115, 118], "structure_before_relaxing_A": {"symbols": ["O", "O", "O", "O", "O", "O", "O", "O", "O", "O", "O", "O", "O", "O", "O", "O", "O", "O", "O", "O", "O", "O", "O", "O", "O", "O", "O", "O", "O", "O", "O", "O", "O", "Sn", "Sn", "Sn", "Ti", "Ti", "Ti", "Ti", "Ti", "Ti", "Ti", "Ti", "Ca", "Ca", "Ca", "Pb", "Pb", "Pb", "Ca", "Ca", "Pb", "Pb", "Pb", "O", "O", "O", "O", "O", "O", "O", "O", "O", "O", "O", "O", "O", "O", "O", "O", "O", "O", "O", "O", "O", "O", "O", "O", "O", "O", "O", "O", "O", "O", "O", "O", "O", "O", "O", "O", "O", "O", "O", "Ti", "Ti", "Ti", "Ti", "Ti", "Ti", "Ti", "Ti", "Ti", "Ti", "Ti", "Ti", "Ti", "Pb", "Pb", "Pb", "Pb", "Pb", "Pb", "Pb", "Pb", "Pb", "Pb", "Pb", "Pb", "Pb"], "cell": [[5.463, 0.0, 0.0], [0.0, 5.463, 0.0], [0.029593, -0.037676, 47.84906]], "positions": [[1.18746, 1.608661, 47.713971], [1.168628, 1.633798, 7.79529], [1.179389, 1.621258, 15.725669], [3.78889, 1.100074, 8.239399], [3.799651, 1.087534, 16.169778], [1.714464, 4.312709, 47.540041], [1.695632, 4.337846, 7.62136], [1.706393, 4.325306, 15.551739], [4.315894, 3.804122, 8.065469], [4.326655, 3.791582, 15.995848], [0.349322, 5.363958, 2.033965], [0.360083, 5.351418, 9.964344], [0.370844, 5.338878, 17.894723], [2.494547, 2.905643, 1.995264], [2.505308, 2.893103, 9.925643], [2.516069, 2.880563, 17.856022], [1.273366, 1.458092, 4.101887], [1.284127, 1.445552, 12.032266], [1.294888, 1.433012, 19.962645], [3.937052, 1.195679, 3.693716], [3.947813, 1.183139, 11.624095], [3.958574, 1.170599, 19.554474], [1.536708, 4.254781, 4.236663], [1.547469, 4.242241, 12.167042], [1.55823, 4.229701, 20.097421], [4.200395, 3.992369, 3.828493], [4.211156, 3.979829, 11.758872], [4.221917, 3.967289, 19.689251], [5.124438, 0.086502, 5.896414], [5.135199, 0.073962, 13.826793], [2.979214, 2.544818, 5.935116], [2.989975, 2.532278, 13.865495], [3.000736, 2.519738, 21.795874], [0.0, -0.0, -0.0], [0.010761, 5.45046, 7.930379], [0.021522, 5.43792, 15.860758], [2.742261, 2.71896, 7.930379], [2.753022, 2.70642, 15.860758], [0.00538, 5.45673, 3.96519], [0.016141, 5.44419, 11.895569], [0.026902, 5.43165, 19.825948], [2.73688, 2.72523, 3.96519], [2.747641, 2.71269, 11.895569], [2.758402, 2.70015, 19.825948], [2.728548, 5.327383, 2.063303], [2.739309, 5.314843, 9.993682], [2.75007, 5.302303, 17.924061], [5.447645, 2.667915, 2.019944], [5.458406, 2.655375, 9.950323], [5.469167, 2.642835, 17.880702], [2.745212, 0.123077, 5.867076], [2.755973, 0.110537, 13.797455], [0.026115, 2.782546, 5.910435], [0.036876, 2.770006, 13.840814], [0.047637, 2.757466, 21.771193], [1.256208, 1.470167, 23.809745], [1.256208, 1.469185, 31.822212], [1.256208, 1.468203, 39.834679], [3.987708, 1.191873, 23.813573], [3.987708, 1.190891, 31.82604], [3.987708, 1.189909, 39.838507], [3.958115, 1.226603, 0.001914], [1.534478, 4.201667, 23.809745], [1.534478, 4.200685, 31.822212], [1.534478, 4.199703, 39.834679], [4.265978, 3.923373, 23.813573], [4.265978, 3.922391, 31.82604], [4.265978, 3.921409, 39.838507], [4.236385, 3.958103, 0.001914], [0.032669, 5.428024, 25.814776], [0.032669, 5.427042, 33.827243], [0.032669, 5.42606, 41.83971], [2.758017, 2.696524, 25.814776], [2.758017, 2.695542, 33.827243], [2.758017, 2.69456, 41.83971], [1.534478, 1.191382, 27.819806], [1.534478, 1.1904, 35.832273], [1.534478, 1.189418, 43.84474], [4.265978, 1.469676, 27.815979], [4.265978, 1.468694, 35.828446], [4.265978, 1.467712, 43.840913], [1.256208, 3.922882, 27.819806], [1.256208, 3.9219, 35.832273], [1.256208, 3.920918, 43.84474], [3.987708, 4.201176, 27.815979], [3.987708, 4.200194, 35.828446], [3.987708, 4.199212, 43.840913], [0.026517, 5.428515, 21.808542], [0.026517, 5.427533, 29.821009], [0.026517, 5.426551, 37.833476], [5.489517, 5.425569, 45.845943], [2.764169, 2.696033, 29.821009], [2.764169, 2.695051, 37.833476], [2.764169, 2.694069, 45.845943], [0.029593, 5.42827, 23.811659], [0.029593, 5.427288, 31.824126], [0.029593, 5.426306, 39.836593], [2.761093, 2.69677, 23.811659], [2.761093, 2.695788, 31.824126], [2.761093, 2.694806, 39.836593], [2.7315, 2.7315, 0.0], [0.029593, 5.427779, 27.817892], [0.029593, 5.426797, 35.830359], [0.029593, 5.425815, 43.842826], [2.761093, 2.696279, 27.817892], [2.761093, 2.695297, 35.830359], [2.761093, 2.694315, 43.842826], [2.760649, 5.428024, 25.814776], [2.760649, 5.427042, 33.827243], [2.760649, 5.42606, 41.83971], [0.030037, 2.696524, 25.814776], [0.030037, 2.695542, 33.827243], [0.030037, 2.69456, 41.83971], [2.761537, 5.428515, 21.808542], [2.761537, 5.427533, 29.821009], [2.761537, 5.426551, 37.833476], [2.761537, 5.425569, 45.845943], [0.029149, 2.696033, 29.821009], [0.029149, 2.695051, 37.833476], [0.029149, 2.694069, 45.845943]]}, "structure_after_relaxing_A": {"symbols": ["O", "O", "O", "O", "O", "O", "O", "O", "O", "O", "O", "O", "O", "O", "O", "O", "O", "O", "O", "O", "O", "O", "O", "O", "O", "O", "O", "O", "O", "O", "O", "O", "O", "Sn", "Sn", "Sn", "Ti", "Ti", "Ti", "Ti", "Ti", "Ti", "Ti", "Ti", "Ca", "Ca", "Ca", "Pb", "Pb", "Pb", "Ca", "Ca", "Pb", "Pb", "Pb", "O", "O", "O", "O", "O", "O", "O", "O", "O", "O", "O", "O", "O", "O", "O", "O", "O", "O", "O", "O", "O", "O", "O", "O", "O", "O", "O", "O", "O", "O", "O", "O", "O", "O", "O", "O", "O", "O", "O", "Ti", "Ti", "Ti", "Ti", "Ti", "Ti", "Ti", "Ti", "Ti", "Ti", "Ti", "Ti", "Ti", "Pb", "Pb", "Pb", "Pb", "Pb", "Pb", "Pb", "Pb", "Pb", "Pb", "Pb", "Pb", "Pb"], "cell": [[5.463, 0.0, 0.0], [0.0, 5.463, 0.0], [0.029593, -0.037676, 47.84906]], "positions": [[1.170786, 1.619391, 47.792628], [1.168628, 1.633798, 7.79529], [1.182502, 1.617055, 15.754166], [3.78889, 1.100074, 8.239399], [3.778639, 1.071401, 16.150495], [1.722944, 4.301366, 47.773185], [1.695632, 4.337846, 7.62136], [1.705873, 4.328339, 15.5651], [4.315894, 3.804122, 8.065469], [4.34869, 3.764146, 15.929118], [0.289434, 5.341416, 2.062251], [0.360083, 5.351418, 9.964344], [0.297003, 5.284668, 17.887801], [2.558957, 2.87201, 2.022895], [2.505308, 2.893103, 9.925643], [2.618419, 2.894671, 17.847246], [1.287326, 1.431453, 4.104494], [1.284127, 1.445552, 12.032266], [1.327348, 1.416032, 19.856646], [3.936288, 1.15991, 3.724258], [3.947813, 1.183139, 11.624095], [3.993548, 1.142885, 19.601747], [1.563436, 4.238323, 4.237414], [1.547469, 4.242241, 12.167042], [1.580639, 4.198321, 19.952193], [4.228485, 3.948383, 3.874883], [4.211156, 3.979829, 11.758872], [4.300325, 3.898069, 19.803374], [5.125381, 0.068206, 5.908954], [5.135199, 0.073962, 13.826793], [2.982438, 2.534912, 5.948873], [2.989975, 2.532278, 13.865495], [2.906435, 2.617298, 21.829553], [-0.001496, -0.015764, 0.017589], [0.010761, 5.45046, 7.930379], [0.005273, 5.443071, 15.859279], [2.742261, 2.71896, 7.930379], [2.755887, 2.715777, 15.836011], [-0.055231, 5.49116, 3.97408], [0.016141, 5.44419, 11.895569], [-0.036963, 5.444452, 19.838673], [2.703532, 2.761181, 4.005532], [2.747641, 2.71269, 11.895569], [2.680646, 2.730996, 19.784001], [2.669586, 5.351394, 2.088136], [2.739309, 5.314843, 9.993682], [2.66726, 5.374119, 17.926057], [5.421258, 2.696496, 2.023034], [5.458406, 2.655375, 9.950323], [5.42333, 2.688005, 17.887281], [2.726451, 0.139512, 5.879806], [2.755973, 0.110537, 13.797455], [0.010669, 2.80017, 5.916509], [0.036876, 2.770006, 13.840814], [-0.09379, 2.790162, 21.852417], [1.447669, 1.306124, 23.815868], [1.256208, 1.469185, 31.822212], [1.250808, 1.503655, 39.814887], [4.16057, 1.316154, 23.890046], [3.987708, 1.190891, 31.82604], [4.015192, 1.245865, 39.854868], [3.788229, 1.106952, 0.30681], [1.462722, 4.0822, 23.757524], [1.534478, 4.200685, 31.822212], [1.54062, 4.240903, 39.801422], [4.221702, 4.00004, 23.836735], [4.265978, 3.922391, 31.82604], [4.248066, 3.979019, 39.839791], [4.32331, 3.788221, 0.067773], [0.126166, 5.383242, 25.826631], [0.032669, 5.427042, 33.827243], [0.082768, 5.466702, 41.82655], [2.797139, 2.682932, 25.831439], [2.758017, 2.695542, 33.827243], [2.711829, 2.780553, 41.812026], [1.567081, 1.180786, 27.825736], [1.534478, 1.1904, 35.832273], [1.455977, 1.315125, 43.840772], [4.282361, 1.435776, 27.810271], [4.265978, 1.468694, 35.828446], [4.227627, 1.466335, 43.741089], [1.3258, 3.94646, 27.855701], [1.256208, 3.9219, 35.832273], [1.348962, 4.053759, 43.893117], [4.079198, 4.135046, 27.817114], [3.987708, 4.200194, 35.828446], [4.038946, 4.191714, 43.789958], [0.000324, 5.453546, 21.812555], [0.057365, 5.424211, 29.827899], [0.026517, 5.426551, 37.833476], [5.369992, 5.540197, 45.805462], [2.807579, 2.669289, 29.830506], [2.764169, 2.695051, 37.833476], [2.877378, 2.672896, 45.831891], [-0.038438, 5.475723, 23.841435], [0.029593, 5.427288, 31.824126], [0.038432, 5.37363, 39.808704], [2.700066, 2.737363, 23.801209], [2.761093, 2.695788, 31.824126], [2.756337, 2.642972, 39.8475], [2.713149, 2.710853, 0.069626], [-0.028448, 5.462255, 27.8341], [0.029593, 5.426797, 35.830359], [0.02381, 5.367968, 43.783259], [2.693855, 2.727507, 27.816455], [2.761093, 2.695297, 35.830359], [2.775105, 2.626935, 43.866463], [2.628713, 5.517506, 25.823745], [2.760649, 5.427042, 33.827243], [2.75595, 5.30051, 41.820967], [-0.113157, 2.780703, 25.828602], [0.030037, 2.695542, 33.827243], [0.040879, 2.580518, 41.812646], [2.635102, 5.515301, 21.825326], [2.693747, 5.464717, 29.828725], [2.761537, 5.426551, 37.833476], [2.761869, 5.345964, 45.796105], [-0.046044, 2.731229, 29.830424], [0.029149, 2.695051, 37.833476], [0.02198, 2.625853, 45.769276]]}}, "run_times": ["r²SCAN relaxation of a strained layer in the DFT code, 4 runs (20 atoms): 28 to 158 s each on 16 vCPUs (AMD EPYC, Intel Xeon).", "r²SCAN bands and permittivity of a strained layer in the DFT code, 2 runs (20 atoms): 79 to 120 s each on 16 vCPUs (AMD EPYC).", "r²SCAN, HSE06, dielectric-dependent hybrid and spin–orbit levels of a strained layer in the DFT code, 2 runs (20 atoms): 123 to 239 s each on 16 vCPUs (AMD EPYC, Intel Xeon).", "r²SCAN relaxation of the superlattice (120 atoms): 673 s on 16 vCPUs (AMD EPYC)."]}